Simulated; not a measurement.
{"formula": "Lu2Fe2O7", "space_group": "Fd-3m", "property": "plasma frequency and Fermi velocity", "method": {"name": "r²SCAN+U (U = 2.5 eV on Fe)", "program": "The DFT code and BoltzTraP2 26.3.1", "known_error": "In our tests on 28 metals, its plasma frequencies missed the measured ones by 13% in the median and were mostly too high, most of all in the magnets Fe and FeSn, at 1.7 and 2.6 times the measured."}, "notes": ["BoltzTraP2 interpolated the bands from 220 irreducible k-points. The sums over the Fermi surface are at 300 K, without spin–orbit coupling. The plasma frequency is Drude's, unscreened. All electrons are taken to have one mean free path λ, which isn't calculated. Correlations that make electrons heavier are left out.", "These figures depend on the U, and this method can leave a real Mott insulator metallic.", "These are the figures of the magnetic order that is given, and can change much with that order.", "The remaining notes are on the crystal's structure and ground state.", "r²SCAN+U can choose the wrong magnetic order, or give one to a crystal that really has none."], "caution": "The crystal's structure or ground state is in some doubt; see the notes after the results.", "values": {"plasma_frequency_eV": 2.22, "rms_fermi_velocity_1e5_m_per_s": 3.53, "resistivity_times_mean_free_path_1e-16_ohm_m2": 37.5, "spin_polarisation_of_current_percent": 100}, "structure": {"origin_choice": 2, "cell": {"a": 9.914}, "sites": [["Lu", "16c", 0, 0, 0], ["Fe", "16d", 0.5, 0.5, 0.5], ["O", "8a", 0.125, 0.125, 0.125], ["O", "48f", 0.4167, 0.125, 0.125]], "relaxed_in": "r²SCAN+U (U = 2.5 eV on Fe)", "starting_structure": "a guess, made by putting other elements into another crystal's structure, and relaxing or resizing it with learned potentials"}, "ground_state": {"method": "r²SCAN+U", "program": "dft", "energy_above_hull_meV_per_atom": 30, "magnetic_order": "ferromagnetic"}, "notes_on_the_results": {"notes": ["The mean plasma frequency is 2.22 eV for the majority spin and 0.00 eV for the minority spin, which add in squares. In these sums the two spins have 0.17 and 0.00 states per eV and atom. With one relaxation time, the current's spin polarisation is 100%, in favour of the majority spin.", "The remaining notes are on the crystal's structure and ground state.", "The Fe ions lie on a symmetry axis and, by a rough count from the net moment, may have their d level partly filled, and no run started from a Jahn–Teller distortion that alternates from ion to ion. So r²SCAN+U could have missed a gap that needs such a distortion, or an order of the orbitals or charges.", "The crystal comes out as a metal with its U, which suits insulators: a U favours moments, and an order of charges or orbitals that would open a gap can be missed."]}, "run_times": {"this_property": ["r²SCAN+U single point with band energies, 10 runs (22 atoms, 8×8×8 k-mesh, spin-polarised): from 39 s (bands at 20 k-points) to 2.2 min (bands at 220 k-points) on 16 vCPUs (Intel Xeon), summing to 12 min.", "BoltzTraP2, band interpolation and Boltzmann transport, 4 runs (22 atoms): from 3 s (6 bands, 20 irreducible k-points) to 5 s (6 bands, 84 irreducible k-points) on 4 vCPUs (AMD EPYC), summing to 16 s.", "Together these used 3.3 vCPU-hours."]}}